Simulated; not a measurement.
{"formula": "EuZn2As2", "space_group": "P-3m1", "property": "magnetic ground state among collinear orders", "method": {"name": "r²SCAN", "program": "dft", "known_error": "On compounds whose moments are Eu's in our tests, it told rightly whether a magnet has a net moment or is an antiferromagnet in 40 of 65, gave a net moment to 25 of the 51 antiferromagnets, and gave moments to all 6 that have no magnetic order. Its competing phases and elements may have used one too. Put on one zero, their energies agreed within 0.13 meV per atom in nine of ten, but about one magnetic run in fifty ended in another state."}, "notes": ["The moments are spins alone, and a site's is that within a sphere whose radius is about 0.4 of its atom's shortest bond.", "The polarisation is averaged over about 0.1 eV.", "r²SCAN can make the volume of a compound of divalent Eu 5% too small.", "r²SCAN can choose the wrong magnetic order in a metal."], "caution": "Some of these results are doubtful; see the notes after them.", "structure": {"cell": {"a": 4.205, "c": 7.07}, "sites": [["Eu", "1a", 0, 0, 0], ["Zn", "2d", "1/3", "2/3", 0.3673], ["As", "2d", "1/3", "2/3", 0.7334]], "relaxed_in": "r²SCAN", "starting_structure": "a calculated one from the Materials Project"}, "values": {"magnetic_order": "ferromagnetic", "kind_of_order_is_decided_in_this_method": false, "net_moment_μB_per_formula_unit": 6.99, "magnetisation_T": 0.75, "site_moments_μB": {"Eu": 6.83}, "spin_polarisation_at_fermi_level_percent": 86, "list_of_orders": [{"order": "parallel spins", "energy_meV_per_magnetic_atom": 0}, {"order": "spins opposed in none of the Eu–Eu pairs at 4.20 Å, all at 7.07 Å and none at 7.28 Å", "energy_meV_per_magnetic_atom": 2.4}, {"order": "spins opposed in 1/3 of the Eu–Eu pairs at 4.20 Å, all at 7.07 Å and 2/3 at 7.28 Å", "energy_meV_per_magnetic_atom": 10.9}, {"order": "spins opposed in 2/3 of the Eu–Eu pairs at 4.20 Å, none at 7.07 Å and 2/3 at 7.28 Å", "energy_meV_per_magnetic_atom": 14.6}]}, "measured": ["The measured magnetic order is antiferromagnetic, in an A-type pattern, at 4 K, by neutron diffraction, on a single crystal (Blawat et al., arXiv:2202.05884, 2022).", "A real order can be non-collinear, or repeat over a longer distance than any of the few arrangements that are calculated.", "Measured: ordered moment 7.33 μB (single crystal, for Eu, 4 K, single-crystal neutron diffraction).", "Measured: saturation moment per atom 1.4 μB (trigonal, single crystal, 2 K, VSM magnetization)."], "ground_state": {"method": "r²SCAN", "program": "dft", "energy_above_hull_meV_per_atom": 0}, "notes_on_the_results": {"notes": ["By their coarse meshes of k-points, the list's energies can be several meV off.", "Learned potentials relaxed some other structures of this formula and put them higher, and DFT didn't calculate them, so one may still be lower.", "The magnetic order is undecided, since the lowest states are too close to rank with confidence. One of them has opposed spins and no net moment, and the values are for another.", "This is the lowest state found from seven collinear starts. The list's distances and energies, per Eu, are from rougher runs with fewer k-points, on the structure relaxed from parallel spins. With the full k-points, and relaxed only where that promised a gain, the best other state lies 1.6 meV per Eu higher. The list leaves out further states, from +15.1 up.", "It isn't a half-metal: the minority spin has a gap of 0.77 eV, but the Fermi level lies 0.10 eV above it. r²SCAN puts europium's filled 4f states too high, which often closes a gap, and then makes its magnetic order and spin polarisation unreliable. In that functional the crystal's electrons nearly fill whole bands, so the real one may well be a semiconductor."]}}